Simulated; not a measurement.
{"step": "cyclo[C(CH3)(NCH3)N(CH3)SiH2]* → cyclo[C(CH3)(NCH3)N(CH3)SiH]* + H*", "face": "NiSi(010)", "about": "Part of a network of reactions for the thermal atomic layer deposition of NiSi on itself. The slab was cut from the crystal at rev-vdW-DF2's lattice (a = 5.156, b = 3.364, c = 5.600 Å), and is 6.7 Å thick, with its lowest 40% of atoms held and Ni and Si outermost. In rev-vdW-DF2 its surface energy is 16% above that of the lowest face that was tried, (111), at chemical potentials midway between those of the film's equilibria with its two neighbouring solids. In rev-vdW-DF2's tests of this slab with Cl, CO and an adatom, a finer k-mesh than the energies' moved an energy of adsorption by up to 0.01 eV (0.9%), a wider cell (where the site was the same) by 0.05 eV (3.9%), and more held layers by 0.03 eV (2.3%), where the percentages are of those energies' mean size. Large adsorbates in the wide cell also shift the top atoms sideways, by up to 0.5 Å, which those tests don't cover. ", "method": "Plane-wave PAW DFT in our DFT code. rev-vdW-DF2 made the structures and vibrations, from starts that learned potentials proposed, and r²SCAN+rVV10, optB88-vdW and RPBE are single points on those structures. optB88-vdW is close kin to rev-vdW-DF2, so their agreement shows little, and RPBE has no dispersion, so it binds large fragments too weakly. A star marks what is adsorbed. Each fragment is alone in its cell on a clean face, where a film that grows is crowded and rough. Energies are electronic, with no zero-point energy unless they say so. The slab is Ni40Si40, with its lowest 32 atoms held, in a cell of 1.16 nm² by 25 Å, with a dipole correction. Its k-mesh is 2×2 shifted for structures and 3×3 shifted for energies, which are extrapolated from a Gaussian smearing of 0.2 eV. Each energy had a search for lower electronic states. rev-vdW-DF2's also tested for a magnet, and the other methods have spin only where it found one. Wavenumbers are with the slab held still, so by the reduced mass the stretch of a bond to one of its atoms is too low, by up to about half where that atom is much the lighter. Reactants and products are each at their lowest found, and apart, from runs that aren't among those timed here. Atoms count as bonded within 1.22 times the sum of their covalent radii plus 0.1 Å, and hollows of different stacking aren't told apart.", "search": "The learned potential PET-MAD began 18 scans and 40 guesses with the bonds half made, and refined the lowest, which it also tried at 24 other places. Another learned potential climbed from 32 copies of the lowest tops. DFT tried 2 of the lowest paths, and a lower one may exist. Moves between sites and conformers are taken to be faster than the step. One calculator jumped between all these structures, which is the likely cause of any warning on its trajectory's energy.", "known_errors": ["Against 15 barriers of small molecules on Ru, Rh, Ir and NiAl, derived from measurements (three are those of functionals that match molecular beams, one of them RPBE), the mean absolute error was 0.41 eV (46% of the mean size) in rev-vdW-DF2, 0.50 (55%) in r²SCAN+rVV10, 0.35 (39%) in optB88-vdW and 0.16 (18%) in RPBE. On average rev-vdW-DF2 put the 7 from the gas 0.56 eV (77%) too low, the 5 splittings on the surface 0.29 eV (31%) too low and the 3 recombinations 0.28 eV (22%) too high. In rev-vdW-DF2, 29 differences between them of over 0.2 eV (0.87 on average) were 58% off, and 86% had the right sign. So rev-vdW-DF2 missed our pass mark (0.2 eV and 25%, with differences under 50% off and 85% right in sign). RPBE met it. Trends between faces are barely tested. No measured case had a halogen, a precursor or a large ligand, or was on Mo or a silicide.", "A random 162 steps were searched again on PET-MAD alone, about three times as hard and from another seed. In rev-vdW-DF2 its top was over 0.1 eV lower (about 14% of a typical barrier) in 24, and that much higher in 11. Only 10 of the lower ones were converged saddles that lead to the products, and those were at most 0.5 eV lower.", "As a test of the program alone, VASP made r²SCAN+rVV10 single points on the same structures for 1099 steps of smaller fragments without spin. Its barriers differed from our DFT code's by a mean 0.004 eV (0.6% of their mean size), and by at most 0.03."], "outcome": "On the lowest proposed path DFT found no saddle, and its start relaxed straight to the products. The top is no stationary point: DFT relaxed it with its reacting coordinates held where PET-MAD's path was highest, and with springs on any other bond within the adsorbate that was about to part.", "top_above_the_reactants_eV": {"rev-vdW-DF2": 0.02, "r²SCAN+rVV10": -0.06, "optB88-vdW": 0.01, "RPBE": 0.0, "range": "0.08 eV, of values near zero (0.08 eV without RPBE)"}, "reaction_energy_eV": {"rev-vdW-DF2": -0.56, "r²SCAN+rVV10": -0.73, "optB88-vdW": -0.6, "RPBE": -0.59, "range": "0.17 eV, 27% of their mean size (0.17 eV without RPBE)", "signs": "agree"}, "rates": {"about": "By transition-state theory, at kT/h over the highest in free energy of the top and the two sides, with no tunnelling, diffusion or count of equivalent paths. Where two fragments meet, a constant is per site, and is to be multiplied by both coverages. The adsorbate's atoms vibrate harmonically on a rigid slab, with imaginary modes and those under 50 cm⁻¹ raised to that, which understates the entropy of what is loosely bound.", "°C": [200, 300, 400], "forward": {"rev-vdW-DF2_zero_point_change_to_the_top_eV": -0.04, "rev-vdW-DF2_prefactor_over_the_top_at_300_°C_per_s": "7.5e+12", "log10_rate_constant_per_s": {"rev-vdW-DF2": [13.0, 13.0, 13.0], "r²SCAN+rVV10": [13.0, 13.1, 13.1], "optB88-vdW": [13.0, 13.1, 13.1], "RPBE": [13.0, 13.1, 13.1], "range": [0.0, 0.1, 0.1], "range_without_RPBE": [0.0, 0.1, 0.1]}}, "backward": {"rev-vdW-DF2_zero_point_change_to_the_top_eV": -0.04, "rev-vdW-DF2_prefactor_over_the_top_at_300_°C_per_s": "4.5e+12", "log10_rate_constant_per_s": {"rev-vdW-DF2": [6.8, 7.9, 8.6], "r²SCAN+rVV10": [5.0, 6.4, 7.5], "optB88-vdW": [6.4, 7.6, 8.4], "RPBE": [6.5, 7.6, 8.5], "range": [1.8, 1.5, 1.1], "range_without_RPBE": [1.8, 1.5, 1.1]}}}, "in_rev-vdW-DF2": {"apart": {"cyclo[C(CH3)(NCH3)N(CH3)SiH2]*": "N to 2 Si; C to 1 Ni; Si to 2 Ni; H to 1 Ni", "cyclo[C(CH3)(NCH3)N(CH3)SiH]*": "N to 1 Si (×2); Si to 2 Ni", "H*": "H to 1 Si"}, "along_the_path": {"top": {"eV_against_the_top_on_the_structures_mesh": 0.0, "parting_Si11–H12_Å": 1.92, "bonded": "N to 1 Si (×2); Si to 1 Ni; H to 1 Ni"}, "after": {"eV_against_the_top_on_the_structures_mesh": -0.29, "parting_Si11–H12_Å": 2.79, "bonded": "N to 1 Si (×2); Si to 2 Ni; H to 2 Ni"}}, "at_the_top": {"bonds_to_the_slab_Å": {"N5–Si(s)": [1.8], "Si11–Ni(s)": [2.18], "H12–Ni(s)": [1.53], "N14–Si(s)": [1.89]}, "own_bonds_Å": {"C1–N5": 1.47, "N5–C6": 1.45, "C6–C7": 1.51, "C6–Si11": 1.92, "Si11–H13": 1.5, "C6–N14": 1.57, "Si11–N14": 1.92, "N14–C15": 1.49}, "bader_charge_e": -0.99, "bader_charges_e": {"C1": 0.32, "N5": -1.35, "C6": 0.01, "C7": 0.04, "Si11": 1.89, "N14": -1.46, "C15": 0.28}, "work_function_eV": {"clean": 5.01, "with_it": 3.9}, "d_band_centre_of_the_bonded_atoms_when_clean_eV": -1.77, "largest_move_of_a_slab_atom_Å": 0.24, "wavenumbers_cm-1": "201i 86 101 114 143 208 223 241 256 262 266 292 333 383 401 428 437 477 503 543 602 616 697 711 862 982 1018 1039 1080 1088 1098 1118 1137 1209 1358 1389 1397 1407 1418 1426 1439 1447 1465 1686 2106 2875 2908 2925 2941 2984 2987 3025 3030 3060", "structure_Å": "C1 0.00 0.00 2.47; H2 0.83 -0.21 3.16; H3 -0.95 0.03 3.03; H4 -0.08 -0.85 1.77; N5 0.22 1.23 1.69; C6 0.12 2.43 2.49; C7 0.61 2.28 3.91; H8 0.50 3.21 4.48; H9 0.00 1.53 4.43; H10 1.66 1.96 3.96; Si11 -1.22 3.66 1.88; H12 -2.48 2.26 1.47; H13 -1.58 4.61 2.98; N14 0.69 3.71 1.76; C15 1.42 4.66 2.63; H16 0.80 4.99 3.47; H17 2.36 4.21 3.01; H18 1.68 5.55 2.04; Si(s) -0.55 1.21 0.07; Ni(s) -2.19 2.86 0.09; Si(s) 1.47 3.70 0.05"}}, "notes": ["In r²SCAN+rVV10 the top lies below the reactants or the products, so the barrier is only the rise to the higher of those."], "run_times": ["a search for a fragment's poses with the learned potential PET-MAD (98 atoms): 1,138 s on 16 vCPUs (Intel Xeon).", "a search for a step's saddles with the learned potential PET-MAD (98 atoms): 1,518 s on 16 vCPUs (Intel Xeon).", "rev-vdW-DF2 search for a saddle and its ends in our DFT code, with the learned potential PET-MAD choosing the steps (98 atoms): 740 s on 16 vCPUs (AMD EPYC).", "rev-vdW-DF2 relaxation of a slab in our DFT code (80 atoms): 40 s on 16 vCPUs (Intel Xeon).", "rev-vdW-DF2 single point on a slab in our DFT code, with a search for lower electronic states, 3 runs (80 to 98 atoms): 38 to 808 s each on 16 vCPUs (Intel Xeon).", "r²SCAN+rVV10 single point on a slab in our DFT code, with a search for lower electronic states, 2 runs (80 to 98 atoms): 131 to 477 s each on 16 vCPUs (AMD EPYC, Intel Xeon).", "optB88-vdW single point on a slab in our DFT code, with a search for lower electronic states, 2 runs (80 to 98 atoms): 35 to 68 s each on 16 vCPUs (AMD EPYC).", "RPBE single point on a slab in our DFT code, with a search for lower electronic states, 2 runs (80 to 98 atoms): 28 to 37 s each on 16 vCPUs (AMD EPYC).", "searches for saddles and their ends with a learned potential, and not DFT (98 atoms): 29 s on one shared H100.", "rev-vdW-DF2 force constants of an adsorbate by finite differences in our DFT code, 3 runs (98 atoms): 519 to 935 s each on 16 vCPUs (AMD EPYC)."]}